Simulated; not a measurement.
{"formula": "Ni2W(CN)8", "space_group": "I4/mcm", "property": "infrared spectrum", "method": {"name": "r²SCAN, from the harmonic vibrations at Γ and the Born charges", "program": "dft", "known_error": "In our tests of r²SCAN on 200 measured infrared and Raman lines of 41 crystals, half of the frequencies were within 1.6% and nine in ten within 7%, soft ones worst, but no intensity was compared with a measurement."}, "notes": ["By symmetry, the optical modes are 7A1g + 7B1g + 7B2g + 14Eg, seen in Raman spectra alone; 7A2u + 14Eu, seen in infrared spectra alone; and 6A1u + 8A2g + 7B1u + 6B2u, seen in neither.", "Only a few kinds of bond are examined in naming a mode's motion, so it may also stretch others.", "The lines are at their harmonic, transverse frequencies. Stability away from Γ wasn't calculated. Intensities are areas, averaged over directions and for a mole of the formula as it's written. A relative one has the largest as 100, and is null where symmetry forbids the line. Brackets give the direction of the field that is absorbed. Only the main shares of the kinetic energy are given.", "The values leave out spin–orbit coupling.", "The remaining notes are on the crystal's structure and ground state.", "The gap in r²SCAN is typically 20 to 30% too narrow, by our tests."], "structure": {"cell": {"a": 10.865, "c": 12.64}, "sites": [["Ni", "8h", 0.1852, 0.6852, 0], ["W", "4a", 0, 0, 0.25], ["C", "32m", 0.0658, 0.1492, 0.3452], ["N", "32m", 0.1061, 0.2252, 0.3992]], "relaxed_in": "r²SCAN", "starting_structure": "a measured one from the Crystallography Open Database"}, "values": {"infrared_active_lines": 21, "strongest_line_cm-1": 2222, "its_intensity_km_per_mol": 1456, "total_intensity_km_per_mol": 2659, "highest_polar_longitudinal_frequency_cm-1": 2237, "lines": [{"frequency_cm-1": 61, "symmetry": "Eg", "relative_intensity": null, "raman_active": true, "kinetic_energy": "W 30%, N 29%, Ni 21%"}, {"frequency_cm-1": 65, "symmetry": "A2g", "relative_intensity": null, "raman_active": false, "kinetic_energy": "W 32%, N 29%, Ni 20%"}, {"frequency_cm-1": 90, "symmetry": "A2g", "relative_intensity": null, "raman_active": false, "kinetic_energy": "N 43%, C 31%, W 25%", "motion": "shifts CN groups"}, {"frequency_cm-1": 91, "symmetry": "A1g", "relative_intensity": null, "raman_active": true, "kinetic_energy": "Ni 61%, N 34%"}, {"frequency_cm-1": 92, "symmetry": "A2u (∥ c)", "relative_intensity": 0, "raman_active": false, "kinetic_energy": "N 60%, C 36%", "motion": "shifts CN groups"}, {"frequency_cm-1": 94, "symmetry": "Eg", "relative_intensity": null, "raman_active": true, "kinetic_energy": "N 50%, C 33%, W 16%", "motion": "shifts CN groups"}, {"frequency_cm-1": 98, "symmetry": "B2g", "relative_intensity": null, "raman_active": true, "kinetic_energy": "Ni 62%, N 32%"}, {"frequency_cm-1": 110, "symmetry": "B2u", "relative_intensity": null, "raman_active": false, "kinetic_energy": "N 64%, C 36%", "motion": "shifts CN groups"}, {"frequency_cm-1": 110, "symmetry": "Eu (⊥ c)", "relative_intensity": 0, "raman_active": false, "kinetic_energy": "Ni 58%, N 28%"}, {"frequency_cm-1": 128, "symmetry": "B1u", "relative_intensity": null, "raman_active": false, "kinetic_energy": "N 46%, Ni 30%, C 23%", "motion": "shifts CN groups"}, {"frequency_cm-1": 145, "symmetry": "Eu (⊥ c)", "relative_intensity": 0, "raman_active": false, "kinetic_energy": "N 66%, C 29%", "motion": "shifts CN groups"}, {"frequency_cm-1": 151, "symmetry": "B1g", "relative_intensity": null, "raman_active": true, "kinetic_energy": "N 44%, C 32%, Ni 24%", "motion": "shifts CN groups"}, {"frequency_cm-1": 158, "symmetry": "Eg", "relative_intensity": null, "raman_active": true, "kinetic_energy": "N 73%", "motion": "shifts CN groups"}, {"frequency_cm-1": 166, "symmetry": "A1u", "relative_intensity": null, "raman_active": false, "kinetic_energy": "N 86%", "motion": "shifts CN groups"}, {"frequency_cm-1": 194, "symmetry": "B1u", "relative_intensity": null, "raman_active": false, "kinetic_energy": "N 77%, C 22%", "motion": "shifts CN groups"}, {"frequency_cm-1": 197, "symmetry": "Eg", "relative_intensity": null, "raman_active": true, "kinetic_energy": "N 54%, C 26%, Ni 15%", "motion": "shifts CN groups"}, {"frequency_cm-1": 198, "symmetry": "B1g", "relative_intensity": null, "raman_active": true, "kinetic_energy": "N 69%, C 29%", "motion": "shifts CN groups"}, {"frequency_cm-1": 225, "symmetry": "A1u", "relative_intensity": null, "raman_active": false, "kinetic_energy": "N 71%, C 29%", "motion": "shifts CN groups"}, {"frequency_cm-1": 234, "symmetry": "A2u (∥ c)", "relative_intensity": 0, "raman_active": false, "kinetic_energy": "W 47%, N 25%, Ni 23%"}, {"frequency_cm-1": 237, "symmetry": "A2g", "relative_intensity": null, "raman_active": false, "kinetic_energy": "N 33%, C 26%, Ni 25%", "motion": "shifts CN groups"}, {"frequency_cm-1": 242, "symmetry": "B2u", "relative_intensity": null, "raman_active": false, "kinetic_energy": "N 75%, C 25%", "motion": "shifts CN groups"}, {"frequency_cm-1": 247, "symmetry": "B2g", "relative_intensity": null, "raman_active": true, "kinetic_energy": "C 76%", "motion": "shifts CN groups"}, {"frequency_cm-1": 252, "symmetry": "Eu (⊥ c)", "relative_intensity": 1, "raman_active": false, "kinetic_energy": "C 33%, Ni 26%, N 21%"}, {"frequency_cm-1": 254, "symmetry": "B1u", "relative_intensity": null, "raman_active": false, "kinetic_energy": "C 64%, Ni 27%"}, {"frequency_cm-1": 259, "symmetry": "Eg", "relative_intensity": null, "raman_active": true, "kinetic_energy": "N 65%, W 17%, C 16%", "motion": "shifts CN groups"}, {"frequency_cm-1": 269, "symmetry": "Eu (⊥ c)", "relative_intensity": 0, "raman_active": false, "kinetic_energy": "C 58%, N 30%", "motion": "shifts CN groups"}, {"frequency_cm-1": 281, "symmetry": "B1g", "relative_intensity": null, "raman_active": true, "kinetic_energy": "C 50%, Ni 40%"}, {"frequency_cm-1": 309, "symmetry": "A1g", "relative_intensity": null, "raman_active": true, "kinetic_energy": "C 48%, Ni 29%, N 23%", "motion": "shifts CN groups"}, {"frequency_cm-1": 331, "symmetry": "Eu (⊥ c)", "relative_intensity": 0, "raman_active": false, "kinetic_energy": "N 33%, C 28%, Ni 21%", "motion": "shifts CN groups"}, {"frequency_cm-1": 340, "symmetry": "A2u (∥ c)", "relative_intensity": 0, "raman_active": false, "kinetic_energy": "C 52%, N 35%"}, {"frequency_cm-1": 345, "symmetry": "Eg", "relative_intensity": null, "raman_active": true, "kinetic_energy": "C 61%, N 32%", "motion": "turns CN groups"}, {"frequency_cm-1": 347, "symmetry": "B2g", "relative_intensity": null, "raman_active": true, "kinetic_energy": "N 42%, C 38%, Ni 20%", "motion": "shifts CN groups"}, {"frequency_cm-1": 347, "symmetry": "A2g", "relative_intensity": null, "raman_active": false, "kinetic_energy": "C 51%, N 34%", "motion": "turns CN groups"}, {"frequency_cm-1": 351, "symmetry": "A1g", "relative_intensity": null, "raman_active": true, "kinetic_energy": "N 54%, C 45%", "motion": "shifts CN groups"}, {"frequency_cm-1": 355, "symmetry": "B2u", "relative_intensity": null, "raman_active": false, "kinetic_energy": "C 55%, N 45%", "motion": "turns CN groups"}, {"frequency_cm-1": 357, "symmetry": "Eu (⊥ c)", "relative_intensity": 0, "raman_active": false, "kinetic_energy": "N 39%, C 38%, Ni 22%", "motion": "shifts CN groups"}, {"frequency_cm-1": 381, "symmetry": "A2u (∥ c)", "relative_intensity": 0, "raman_active": false, "kinetic_energy": "C 51%, N 41%", "motion": "turns CN groups"}, {"frequency_cm-1": 382, "symmetry": "Eg", "relative_intensity": null, "raman_active": true, "kinetic_energy": "C 41%, N 32%, Ni 18%"}, {"frequency_cm-1": 386, "symmetry": "A2g", "relative_intensity": null, "raman_active": false, "kinetic_energy": "N 46%, C 29%"}, {"frequency_cm-1": 415, "symmetry": "Eu (⊥ c)", "relative_intensity": 2, "raman_active": false, "kinetic_energy": "C 51%, N 47%", "motion": "turns CN groups"}, {"frequency_cm-1": 425, "symmetry": "B1g", "relative_intensity": null, "raman_active": true, "kinetic_energy": "N 77%, C 19%", "motion": "turns CN groups"}, {"frequency_cm-1": 425, "symmetry": "Eg", "relative_intensity": null, "raman_active": true, "kinetic_energy": "C 66%, N 25%", "motion": "turns CN groups"}, {"frequency_cm-1": 431, "symmetry": "A1u", "relative_intensity": null, "raman_active": false, "kinetic_energy": "C 71%, N 29%", "motion": "turns CN groups"}, {"frequency_cm-1": 442, "symmetry": "B1u", "relative_intensity": null, "raman_active": false, "kinetic_energy": "N 64%, C 22%", "motion": "turns CN groups"}, {"frequency_cm-1": 443, "symmetry": "B2g", "relative_intensity": null, "raman_active": true, "kinetic_energy": "N 71%, C 23%", "motion": "turns CN groups"}, {"frequency_cm-1": 453, "symmetry": "Eg", "relative_intensity": null, "raman_active": true, "kinetic_energy": "C 83%, N 16%", "motion": "turns CN groups"}, {"frequency_cm-1": 458, "symmetry": "B1u", "relative_intensity": null, "raman_active": false, "kinetic_energy": "C 80%, N 20%", "motion": "turns CN groups"}, {"frequency_cm-1": 458, "symmetry": "B1g", "relative_intensity": null, "raman_active": true, "kinetic_energy": "C 82%, N 17%", "motion": "turns CN groups"}, {"frequency_cm-1": 458, "symmetry": "B2u", "relative_intensity": null, "raman_active": false, "kinetic_energy": "C 81%, N 19%", "motion": "turns CN groups"}, {"frequency_cm-1": 460, "symmetry": "A1g", "relative_intensity": null, "raman_active": true, "kinetic_energy": "C 48%, N 43%", "motion": "turns CN groups"}, {"frequency_cm-1": 463, "symmetry": "Eu (⊥ c)", "relative_intensity": 2, "raman_active": false, "kinetic_energy": "N 48%, C 43%", "motion": "turns CN groups"}, {"frequency_cm-1": 463, "symmetry": "A1u", "relative_intensity": null, "raman_active": false, "kinetic_energy": "C 87%", "motion": "turns CN groups"}, {"frequency_cm-1": 473, "symmetry": "Eu (⊥ c)", "relative_intensity": 0, "raman_active": false, "kinetic_energy": "C 54%, N 45%", "motion": "turns CN groups"}, {"frequency_cm-1": 483, "symmetry": "Eu (⊥ c)", "relative_intensity": 19, "raman_active": false, "kinetic_energy": "C 57%, N 39%", "motion": "turns CN groups"}, {"frequency_cm-1": 488, "symmetry": "B2g", "relative_intensity": null, "raman_active": true, "kinetic_energy": "C 54%, N 43%", "motion": "turns CN groups"}, {"frequency_cm-1": 488, "symmetry": "Eg", "relative_intensity": null, "raman_active": true, "kinetic_energy": "C 55%, N 40%", "motion": "turns CN groups"}, {"frequency_cm-1": 498, "symmetry": "A2g", "relative_intensity": null, "raman_active": false, "kinetic_energy": "C 60%, N 34%", "motion": "turns CN groups"}, {"frequency_cm-1": 501, "symmetry": "A2u (∥ c)", "relative_intensity": 0, "raman_active": false, "kinetic_energy": "C 51%, N 34%", "motion": "turns CN groups"}, {"frequency_cm-1": 501, "symmetry": "A1g", "relative_intensity": null, "raman_active": true, "kinetic_energy": "C 54%, N 46%", "motion": "turns CN groups"}, {"frequency_cm-1": 552, "symmetry": "B2u", "relative_intensity": null, "raman_active": false, "kinetic_energy": "N 50%, C 50%", "motion": "shifts CN groups"}, {"frequency_cm-1": 553, "symmetry": "Eg", "relative_intensity": null, "raman_active": true, "kinetic_energy": "N 52%, C 46%", "motion": "shifts CN groups"}, {"frequency_cm-1": 571, "symmetry": "Eu (⊥ c)", "relative_intensity": 0, "raman_active": false, "kinetic_energy": "N 52%, C 46%", "motion": "shifts CN groups"}, {"frequency_cm-1": 571, "symmetry": "B2g", "relative_intensity": null, "raman_active": true, "kinetic_energy": "N 51%, C 49%", "motion": "shifts CN groups"}, {"frequency_cm-1": 573, "symmetry": "A1u", "relative_intensity": null, "raman_active": false, "kinetic_energy": "N 55%, C 45%", "motion": "shifts CN groups"}, {"frequency_cm-1": 580, "symmetry": "A2u (∥ c)", "relative_intensity": 2, "raman_active": false, "kinetic_energy": "N 36%, C 32%, Ni 27%", "motion": "shifts CN groups"}, {"frequency_cm-1": 584, "symmetry": "B1u", "relative_intensity": null, "raman_active": false, "kinetic_energy": "N 39%, C 34%, Ni 27%", "motion": "shifts CN groups"}, {"frequency_cm-1": 585, "symmetry": "A2g", "relative_intensity": null, "raman_active": false, "kinetic_energy": "N 36%, C 31%, Ni 29%", "motion": "shifts CN groups"}, {"frequency_cm-1": 586, "symmetry": "Eg", "relative_intensity": null, "raman_active": true, "kinetic_energy": "N 38%, C 33%, Ni 25%", "motion": "shifts CN groups"}, {"frequency_cm-1": 589, "symmetry": "B1g", "relative_intensity": null, "raman_active": true, "kinetic_energy": "N 38%, C 33%, Ni 29%", "motion": "shifts CN groups"}, {"frequency_cm-1": 592, "symmetry": "A1g", "relative_intensity": null, "raman_active": true, "kinetic_energy": "N 54%, C 46%", "motion": "shifts CN groups"}, {"frequency_cm-1": 593, "symmetry": "Eu (⊥ c)", "relative_intensity": 7, "raman_active": false, "kinetic_energy": "N 37%, C 31%, Ni 27%", "motion": "shifts CN groups"}, {"frequency_cm-1": 2215, "symmetry": "A2g", "relative_intensity": null, "raman_active": false, "kinetic_energy": "C 54%, N 46%", "motion": "stretches C–N"}, {"frequency_cm-1": 2216, "symmetry": "A2u (∥ c)", "relative_intensity": 41, "raman_active": false, "kinetic_energy": "C 53%, N 47%", "motion": "stretches C–N"}, {"frequency_cm-1": 2222, "symmetry": "Eu (⊥ c)", "relative_intensity": 100, "raman_active": false, "kinetic_energy": "C 54%, N 46%", "motion": "stretches C–N"}, {"frequency_cm-1": 2223, "symmetry": "Eg", "relative_intensity": null, "raman_active": true, "kinetic_energy": "C 54%, N 46%", "motion": "stretches C–N"}, {"frequency_cm-1": 2224, "symmetry": "Eg", "relative_intensity": null, "raman_active": true, "kinetic_energy": "C 54%, N 46%", "motion": "stretches C–N"}, {"frequency_cm-1": 2227, "symmetry": "B1g", "relative_intensity": null, "raman_active": true, "kinetic_energy": "C 54%, N 46%", "motion": "stretches C–N"}, {"frequency_cm-1": 2227, "symmetry": "B2u", "relative_intensity": null, "raman_active": false, "kinetic_energy": "C 54%, N 46%", "motion": "stretches C–N"}, {"frequency_cm-1": 2229, "symmetry": "B1u", "relative_intensity": null, "raman_active": false, "kinetic_energy": "C 54%, N 46%", "motion": "stretches C–N"}, {"frequency_cm-1": 2237, "symmetry": "Eu (⊥ c)", "relative_intensity": 6, "raman_active": false, "kinetic_energy": "C 53%, N 47%", "motion": "stretches C–N"}, {"frequency_cm-1": 2240, "symmetry": "B2g", "relative_intensity": null, "raman_active": true, "kinetic_energy": "C 53%, N 47%", "motion": "stretches C–N"}, {"frequency_cm-1": 2250, "symmetry": "A1u", "relative_intensity": null, "raman_active": false, "kinetic_energy": "C 55%, N 45%", "motion": "stretches C–N"}, {"frequency_cm-1": 2261, "symmetry": "A1g", "relative_intensity": null, "raman_active": true, "kinetic_energy": "C 54%, N 46%", "motion": "stretches C–N"}]}, "ground_state": {"method": "r²SCAN", "program": "dft", "energy_above_hull_meV_per_atom": 420, "magnetic_order": "none"}, "notes_on_the_results": {"notes": ["The Born charges, as means over directions and each element's atoms, are 0.87 for Ni, −0.50 for W, 0.50 for C and −0.66 for N. A line's dipole needn't follow from the mean Born charges, since their principal values run from 0.49 to 1.59 for Ni, from −0.71 to −0.07 for W, from 0.03 to 1.19 for C and from −1.64 to −0.11 for N."]}, "run_times": {"this_property": ["r²SCAN DFPT Γ-point phonons, permittivity and Born charges with their ground state (38 atoms, 32 k-points, further k-points of its own for the field's response): 3.2 min on 16 vCPUs (AMD EPYC)."]}}